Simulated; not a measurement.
{"formula": "BaAg4Ge", "space_group": "Cmcm", "property": "orbital make-up of the electronic states", "method": {"name": "r²SCAN, with Löwdin's projections of the states", "program": "our DFT code", "known_error": "In our tests on 61 crystals, our DFT code and VASP agreed within 0.05 eV on a centre and 1 point on a share nine times in ten, but another choice of orbitals often changes a share by 10 to 60% of itself, and typically moves a centre by 0.1 eV, or by 0.3 for an early metal's d and 0.7 for a metal's p."}, "notes": ["Our DFT code projects the states on free atoms' orbitals, made orthogonal by Löwdin's method, and our own script averages over energy, so counts and shares are approximate.", "A shell's centre is the mean energy of the middle 80% of its filled states, over all its element's atoms, and its marks are the means around their 10% and 90% points. Its count includes its share of the bonds, so a formally empty shell has one too.", "Energies are from the Fermi level, and states are counted down to −12 eV, or −17 for Ba 5p, Ge 4s and Ge 4p. A shell may have gaps between its marks, so its centre is a mean and needn't be a level. Weight in a distant band can pull a mark far out, and the centre too.", "Densities of states are of both spins, and are converged to about 5%, except beside narrow peaks and in dips. Those at the Fermi level are averaged over about 0.1 eV, so beside a steep edge they take in its tail.", "The rest of the states lies in shells that aren't named, such as most elements' outer s, or in no orbital, as between the atoms. Most metals' empty p shells aren't projected on, so their neighbours' counts and shares take in part of that weight.", "The empty d shell of Ba is projected on for the shares, and not for the counts.", "The d shell of Ba is wide enough to take in part of the neighbours' states, so its weight at the Fermi level can be too high.", "These states are calculated without spin–orbit coupling, which would split Ba 5p."], "structure": {"cell": {"a": 4.744, "b": 21, "c": 5.746}, "sites": [["Ba", "4c", 0, 0.4002, 0.25], ["Ag", "4a", 0, 0, 0], ["Ag", "4c", 0, 0.6718, 0.25], ["Ag", "8f", 0, 0.2124, 0.5022], ["Ge", "4c", 0, 0.1028, 0.25]], "relaxed_in": "r²SCAN", "starting_structure": "a calculated one from the Alexandria database"}, "values": {"filled_shells": {"Ba 5p": {"electrons_per_atom": 6.0, "centre_eV": -14.07, "lower_mark_eV": -14.1, "upper_mark_eV": -13.9}, "Ag 4d": {"electrons_per_atom": 9.9, "centre_eV": -4.93, "lower_mark_eV": -6.0, "upper_mark_eV": -3.8}, "Ge 4s": {"electrons_per_atom": 1.7, "centre_eV": -8.44, "lower_mark_eV": -9.5, "upper_mark_eV": -2.9}, "Ge 4p": {"electrons_per_atom": 3.7, "centre_eV": -2.29, "lower_mark_eV": -5.8, "upper_mark_eV": -0.4}}, "states_at_the_fermi_level_per_eV_per_atom": 0.28, "mean_states_per_eV_per_atom_in_ranges_from_the_fermi_level": {"−1.5 to 0 eV": 0.4, "−0.3 to 0 eV": 0.33, "0 to 0.3 eV": 0.21, "0 to 1.5 eV": 0.38}, "shares_at_the_fermi_level_percent": {"Ge 4p": 34, "Ba 5d": 22, "Ag 4d": 10, "Ge 4s": 2, "the rest": 33}, "states_at_the_fermi_level_per_eV_per_atom_of_its_element": {"Ba 5d": 0.36, "Ag 4d": 0.04, "Ge 4s": 0.03, "Ge 4p": 0.56}}, "ground_state": {"method": "r²SCAN", "program": "our DFT code", "energy_above_hull_meV_per_atom": 116, "magnetic_order": "none"}, "notes_on_the_results": {"notes": ["Within 1.5 eV of the Fermi level the density of states, per eV and atom and averaged over about 0.1 eV, is highest (0.55) at −1.10 eV. It stays above half of that from −1.78 to +0.03 eV, which reaches beyond those 1.5 eV. Within 1.5 eV of the Fermi level it is lowest (0.20) at +0.15 eV."]}, "run_times": {"this_property": ["Our DFT code, r²SCAN single point with density of states, 2 runs (12 atoms, 384 k-points, 2,352-point k-mesh for the density of states): 90 s to 2.3 min each on 16 vCPUs.", "Of these, the runs added for the analysis of the shells (methods run: r²SCAN) used 37 vCPU-minutes.", "Of these, the runs added for the analysis of the Fermi level (methods run: r²SCAN) used 24 vCPU-minutes.", "A calculation may also rest on runs that weren't added for it."]}}